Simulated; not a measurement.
{"formula": "KAuUTe3", "space_group": "Cmcm", "property": "magnetic ordering temperature, exchange couplings and magnons", "method": {"name": "r²SCAN+rVV10 fit to collinear orders' energies, with a classical Monte Carlo", "program": "The DFT code and UppASD 6.0.2", "known_error": "Our tests had too few crystals with such spins to give its error."}, "notes": ["The couplings are from the energies of collinear orders, with the relaxed crystal held. 12 runs were made, in cells of up to 24 atoms. The k-meshes have 32 to 81 points.", "The Curie–Weiss temperature is much rougher than an ordering temperature, and can have the wrong sign where couplings compete.", "With the same couplings, quantum spins S would have mean-field and Curie–Weiss temperatures (S + 1)/S times as large as these classical ones.", "The remaining notes are on the crystal's structure and ground state.", "A partly filled 5f shell has several states in r²SCAN, and a calculation can end in one that is up to 0.1 eV per atom above the lowest, with another gap and another ranking of the magnetic orders.", "The ground state's moments on uranium are the spins alone, without the orbital moments that spin–orbit coupling brings. The real moments on uranium, and their order, may be quite different, or they may vanish.", "With moments on an open 5f shell, the gap in r²SCAN+rVV10 was typically one to two thirds of HSE06's in our tests, both without spin–orbit coupling, which may narrow them.", "With spin–orbit coupling a gap in r²SCAN+rVV10 is usually too narrow, so it needn't be nearer the real one than the gap without.", "r²SCAN+rVV10 can choose the wrong magnetic order, or give one to a crystal that really has none."], "caution": "Some of these results are doubtful; see the notes after them.", "values": {"neel_temperature_K": null}, "structure": {"cell": {"a": 4.361, "b": 15.515, "c": 11.35}, "sites": [["K", "4c", 0, 0.2436, 0.25], ["Au", "4c", 0, 0.5359, 0.25], ["U", "4a", 0, 0, 0], ["Te", "4c", 0, 0.9237, 0.25], ["Te", "8f", 0, 0.3635, 0.5523]], "relaxed_in": "r²SCAN+rVV10", "starting_structure": "a calculated one from the Open Quantum Materials Database"}, "ground_state": {"method": "r²SCAN+rVV10", "program": "dft", "energy_above_hull_meV_per_atom": 0, "magnetic_order": "antiferromagnetic"}, "notes_on_the_results": {"notes": ["Those differ slightly, which adds to the error of any difference between the runs, and can by itself fail a check.", "Because of the f moments of U, none of the figures below is given as a value.", "They are fitted to E = −Σ J e·e over pairs of unit vectors, so a positive J favours parallel spins. There are 4 couplings, out to 8.1 Å, which take in those of longer bonds. The model lacks a coupling between spins two steps apart along a row of neighbours, at 8.7 Å, which no order in a merely doubled cell can show. The fit misses the energies by 0.20 meV per spin, where those energies span 15 meV per spin. So large a misfit could hide weak couplings that matter, so the results are rough. The spins are U 2.0 μB, by the orders' net moments. Spin–orbit coupling is left out, and the functional describes the f moments of U badly, so what follows may be far from the truth.", "The chief couplings in meV, each with the first atom's number of such neighbours and how their spins lie: U–U −3.99 (2 at 4.36 Å, opposed), +3.13 (2 at 5.67 Å, parallel), +0.19 (4 at 7.16 Å, opposed), −0.25 (4 at 8.06 Å, half opposed).", "All of one atom's couplings add up to: U +13.5 meV. In such a sum each counts as positive where it favours this order. In the model, parallel spins lie 7.7 meV per spin above this order, with the structure held.", "This order isn't quite stable in the model, but cooling it in UppASD finds nothing that is lower by a thousandth of its energy.", "In a classical Monte Carlo (UppASD) it orders at 21 K, against 52 K in mean field. In one direction the order has next to no stiffness, so the Monte Carlo's figure depends much on the shape of the sample that was simulated, and isn't given as a value. The Curie–Weiss temperature is −7.6 K for these classical spins.", "Magnons, by UppASD's linear spin-wave theory without anisotropy: their band is 20 meV wide, and long waves travel at 5.6 km/s in the fastest direction. The long waves' speed in the slowest direction couldn't be settled.", "The remaining notes are on the crystal's structure and ground state.", "The ground state's band edges weren't searched for again with spin–orbit coupling, so its gap with that may be too wide."]}, "run_times": {"this_property": ["r²SCAN+rVV10 single point, 9 runs (spin-polarised): from 24 s (12 atoms, 81 k-points) to 1.9 min (24 atoms, 36 k-points) on 16 vCPUs (Intel Xeon), summing to 11 min.", "r²SCAN+rVV10 single point, 3 runs (spin-polarised): from 2.5 min (12 atoms, 81 k-points) to 3.6 min (24 atoms, 40 k-points) on 16 vCPUs (Intel Xeon), summing to 9.2 min.", "UppASD, classical Heisenberg Monte Carlo temperature scan with the model's ground state and spin waves (4 spins and 24 couplings per cell, supercells of some thousands of spins): 41 s on 16 vCPUs (AMD EPYC).", "Together these used 5.5 vCPU-hours."]}}